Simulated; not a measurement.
{"formula": "Ag5TeSe4", "space_group": "P-1", "property": "electric field gradients and quadrupole couplings", "method": {"name": "r²SCAN", "program": "dft", "known_error": "In our tests on 74 crystals, 83 quadrupole couplings of various elements lay typically 10% from the measured ones, and within 25% four times in five, though small ones can be far off."}, "notes": ["The gradients are for atoms at rest. Vzz is the tensor's principal value of largest size. A site's number counts its element's sites in the structure's order.", "Spin–orbit coupling is left out, which can move the gradients at and beside Te. In our tests it moved some heavy elements' by next to nothing, and Bi's in Bi₂Se₃ by over half."], "caution": "Some of these results are doubtful; see the notes after them.", "values": {"sites": {"Ag1": {"Vzz_1e21_V_per_m2": -9.03, "asymmetry": 0.19, "Vzz_axis": "towards a neighbouring Se"}, "Ag2": {"Vzz_1e21_V_per_m2": -10.1, "asymmetry": 0.66, "Vzz_axis": "towards a neighbouring Se"}, "Ag3": {"Vzz_1e21_V_per_m2": 8.87, "asymmetry": 0.4, "Vzz_axis": "at 75° to its shortest bond (to Se)"}, "Te": {"Vzz_1e21_V_per_m2": -52.5, "asymmetry": 0.11}, "Se1": {"Vzz_1e21_V_per_m2": -18.3, "asymmetry": 0.64}, "Se2": {"Vzz_1e21_V_per_m2": -8.55, "asymmetry": 0.55}}}, "structure": {"cell": {"a": 4.468, "b": 6.684, "c": 8.197, "alpha": 76.31, "beta": 85.57, "gamma": 90.06}, "sites": [["Ag", "1a", 0, 0, 0], ["Ag", "2i", 0.1362, 0.7646, 0.393], ["Ag", "2i", 0.4158, 0.3757, 0.3776], ["Te", "1c", 0, 0.5, 0], ["Se", "2i", 0.0706, 0.8174, 0.6944], ["Se", "2i", 0.4131, 0.7332, 0.1171]], "relaxed_in": "r²SCAN", "starting_structure": "a calculated one from the Alexandria database"}, "ground_state": {"method": "r²SCAN", "program": "dft", "energy_above_hull_meV_per_atom": 104, "magnetic_order": "none"}, "notes_on_the_results": {"notes": ["By Löwdin's projections, Ag1's d orbitals hold 9.86 electrons, and dxy + dx²−y² − (dxz + dyz)/2 − dz² is +0.06, with z along the axis of Vzz; Ag2's d orbitals hold 9.84 electrons, and dxy + dx²−y² − (dxz + dyz)/2 − dz² is +0.09, with z along the axis of Vzz; Ag3's d orbitals hold 9.90 electrons, and dxy + dx²−y² − (dxz + dyz)/2 − dz² is +0.01, with z along the axis of Vzz. These counts move charge from anions to cations, so they compare only between sites with like neighbours, and to about 0.03 electron. A positive imbalance makes Vzz more positive, but uneven p orbitals, which aren't counted, often outweigh it.", "At Te, Se1 and Se2, a coarser mesh of k-points may change the gradient by up to a quarter, or by 0.04 × 10²¹ V/m² where it is small.", "The remaining notes are on the crystal's structure and ground state.", "Started from a learned potential's guess instead, DFT relaxes the crystal into another form, with space group P-1 and 24.97 Å³ per atom, which is 18 meV per atom lower, and which the energy above the hull doesn't count."]}, "run_times": {"this_property": ["r²SCAN single point with electric field gradients, 2 runs (10 atoms): 38 s (840 k-points) and 2.5 min (1,728 k-points) on 16 vCPUs.", "r²SCAN single point (10 atoms, 360 k-points): 49 s on 16 vCPUs (Intel Xeon).", "Together these used 63 vCPU-minutes."]}}